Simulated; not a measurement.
{"formula": "V3Ir2Pt", "space_group": "Imma", "property": "magnetocrystalline anisotropy and orbital moments", "method": {"name": "r²SCAN with spin–orbit coupling, in the projected form, by second variation, summed by tetrahedra, without the spins' canting", "program": "dft", "known_error": "On 20 ferromagnetic metals in our tests, given their measured structures and orders, it had the measured easy direction for 16 and the anisotropy constant within a factor of two for 10, but another order can reverse its sign. r²SCAN has no unique form for spins that can tilt. On 60 random magnets with small cells, in the DFT code but with smearing, older PAW data and coarser k-meshes, the spin–orbit part in its multicollinear form, which we trust less, differed from the projected form's by a median of 21%, and had the other sign for 6."}, "notes": ["With so heavy an element, second variation can be a third off a self-consistent result.", "The anisotropy is for 0 K, and includes the dipolar energy. We haven't tested the orbital moments against measurements.", "The remaining notes are on the crystal's structure and ground state.", "r²SCAN can give a metal moments that are too large, or that the real one lacks, and can choose the wrong order."], "values": {"anisotropy_constant_MJ_per_m3": 1.26, "anisotropy_energy_meV_per_magnetic_atom": 0.22, "easy_axis": "c", "hard_axis": "a", "direction_is_clear_of_the_k_point_error": true, "orbital_moments_μB": {"spins along c": {"V1": 0.001, "V2": 0.005, "Ir1": -0.009, "Ir2": 0.006}, "spins along b": {"V1": 0.008, "V2": 0.011, "Ir1": 0.013, "Ir2": 0.004}}}, "structure": {"cell": {"a": 3.866, "b": 7.42, "c": 11.578}, "sites": [["V", "4a", 0, 0, 0], ["V", "8h", 0, 0.0081, 0.3355], ["Ir", "4e", 0, 0.25, 0.1652], ["Ir", "4e", 0, 0.25, 0.5029], ["Pt", "4e", 0, 0.25, 0.832]], "relaxed_in": "r²SCAN", "starting_structure": "a calculated one from the Alexandria database"}, "ground_state": {"method": "r²SCAN", "program": "dft", "energy_above_hull_meV_per_atom": 32, "magnetic_order": "ferrimagnetic", "kind_of_order_is_decided_in_this_method": false}, "notes_on_the_results": {"notes": ["In the calculated order, spins are opposed in half of the V1–V2 pairs at 2.71 Å and in all of the V2–V2 pairs at 2.77 Å. An element's sites are numbered as they come in the structure. The real crystal's pattern can be another.", "Spin–orbit coupling is added to the collinear state by second variation. In r²SCAN the spin moments within atomic spheres are V1 0.48; V2 0.69 and −0.93 μB.", "The easiest direction is c. Spins along b cost 0.218 meV per magnetic atom more, and along a, the hardest, 0.380. The barrier between the first two is K = 1.26 MJ/m³, to within about 0.04 from the k-points and how they are summed.", "In meV per magnetic atom, the energy along b less that along c is made of +0.234 from spin–orbit coupling in second variation with smearing, −0.012 from removing the smearing and −0.004 from the dipolar fields between the atoms (without a sample's shape). Half the change in each element's spin–orbit energy is V −0.012, Ir +0.134, Pt +0.138. That splits what two elements cause together equally between them, and would add up to the first part if second order were exact.", "Orbital moments are means over a site's atoms, projected on orthogonalised (Löwdin) atomic orbitals, in second variation, and positive where parallel to the atom's spin.", "The dipolar part is summed over the spin density of the run without spin–orbit coupling. It leaves out each atom's field on itself, taking an atom to be all the points that lie nearest to it.", "In its projected form, r²SCAN sees the spin density only along the direction that is being tested, so a tilt of the spins away from that direction has no exchange field. Symmetry lets the spins cant when they lie along some of these directions. The projected form leaves out the energy of that canting, which can exceed the whole anisotropy, and reverse its sign.", "The finest k-mesh has 10,125 points. The directions' energies are summed on it by tetrahedra, which have no smearing but converge more slowly with the k-mesh. The density, the spin and orbital moments and the elements' shares have a Gaussian smearing of 0.1 eV. The PAW data and the cutoff, of 627 eV, are the defaults of the DFT code."]}, "run_times": {"this_property": ["r²SCAN single point (12 atoms, 375 k-points, spin-polarised): 2.0 min on 8 vCPUs (Intel Xeon).", "NumPy and SciPy, dipolar sum over the spin density: 10 s on 8 vCPUs (Intel Xeon).", "r²SCAN single point with force-theorem magnetic anisotropy, continued from the converged state, 2 runs (12 atoms, 375 k-points, spin-polarised): 14 min (3,000-point k-mesh for the non-self-consistent bands) and 35 min (10,125-point k-mesh for the non-self-consistent bands) on 8 vCPUs (Intel Xeon).", "Together these used 6.9 vCPU-hours."]}}